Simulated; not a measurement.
{"formula": "Li2BeI4", "space_group": "I-42m", "property": "refractive index and optical absorption", "method": {"name": "r²SCAN with spin–orbit coupling, by independent particles, with the shift that would give HSE06's gap without the coupling, and without excitons, local fields or phonons", "program": "dft", "known_error": "In our tests it missed 15 measured gaps of compounds of Tl, Pb or Bi by 0.4 eV on average, mostly too low, and eight refractive indices were 4% too high."}, "notes": ["Each transition is smeared by 0.1 eV, which limits how well an onset is placed.", "The onsets rest on HSE06's gap, which is too narrow in such halides, and leave out excitons, which lower a real edge and so take back part of that error. In our tests on five, that gap lay from 1.5 eV under the measured edge of absorption to 0.3 above it.", "The remaining notes are on the crystal's structure and ground state.", "The gap of a halide in r²SCAN+rVV10 is typically 25 to 35% too narrow, by our tests.", "With spin–orbit coupling a gap in r²SCAN+rVV10 is usually too narrow, so it needn't be nearer the real one than the gap without."], "structure": {"cell": {"a": 6.329, "c": 11.492}, "sites": [["Li", "4d", 0, 0.5, 0.25], ["Be", "2a", 0, 0, 0], ["I", "8i", 0.2282, 0.2282, 0.1141]], "relaxed_in": "r²SCAN+rVV10", "starting_structure": "a calculated one, made by putting other elements into a structure from the Materials Project or the Crystallography Open Database and relaxing it with the learned potential PET-OMat"}, "values": {"refractive_index_at_long_wavelengths": 1.89, "electronic_permittivity": 3.56, "refractive_index_at_589_nm": 1.93, "birefringence_at_long_wavelengths": 0.003, "birefringence_at_589_nm": 0.002, "abbe_number": 27, "onset_of_direct_absorption_at_1_per_μm_eV": 5.37, "onset_above_band_gap_eV": 0.38, "onset_of_direct_absorption_at_10_per_μm_eV": 5.74, "direct_absorption_at_589_nm_per_μm": 0, "efficiency_of_an_ideal_solar_cell_0.5_μm_thick_by_direct_absorption_percent": 0.0}, "ground_state": {"method": "r²SCAN+rVV10", "program": "dft", "energy_above_hull_meV_per_atom": 12, "magnetic_order": "none"}, "notes_on_the_results": {"notes": ["Every transition is moved up by 0.47 eV, which without the coupling would make the least direct gap 5.31 eV, as in HSE06. The coupling narrows r²SCAN's least direct gap by 0.33 eV, to 4.51 eV, which the shift makes 4.99 eV. It narrows r²SCAN's band gap by 0.32 eV, and the same change turns the 5.31 eV in HSE06 into 4.99 eV.", "Direct absorption that is under 1 per μm, but can still matter in a thick piece, begins at the least direct gap of 4.99 eV.", "The polarisations' onsets lie close together: their spread, from where one reaches 1 per μm to where all do, is 0.02 eV.", "Up to 12 eV, the mean ε₂, smoothed by 0.1 eV, has a peak of 7.7 at 8.2 eV.", "Without the coupling, by the same functional and shift, absorption would reach 1 per μm at 5.64 eV, which is 0.33 eV above its band gap of 5.31 eV; the index at 589 nm would be 1.93; the Abbe number would be 28.0; a film's efficiency would be 0.0%."]}, "run_times": {"this_property": ["r²SCAN single point, 2 runs (7 atoms): 9 s (36 k-points) and 14 s (200 k-points) on 4 vCPUs (Intel Xeon).", "r²SCAN single point with band energies, 2 runs (7 atoms, 36 k-points): 11 s (bands at 10 k-points) and 19 s (bands at 49 k-points) on 4 vCPUs (Intel Xeon).", "HSE06 single point with band energies (7 atoms, 3×3×3 k-mesh, bands at 9 k-points): 15 s on 16 vCPUs (AMD EPYC).", "r²SCAN+SOC single point with band energies (7 atoms, 36 k-points, with a search for the band edges over many further k-points): 5 s on 16 vCPUs (Intel Xeon).", "r²SCAN+SOC single point with independent-particle optics (7 atoms, 75 k-points, 9,375-point k-mesh for the optics, 158 bands): 4.7 min on 16 vCPUs (AMD EPYC).", "r²SCAN single point with independent-particle optics (7 atoms, 75 k-points, 9,375-point k-mesh for the optics, 79 bands): 2.3 min on 16 vCPUs (Intel Xeon).", "r²SCAN single point with independent-particle optics (7 atoms, 75 k-points, 79 bands, k·p interpolation between the k-points): 46 s on 4 vCPUs (Intel Xeon).", "Together these used 2.1 vCPU-hours."]}}